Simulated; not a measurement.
{"material": "ZrC on AlGaN₂(000-1)", "family": "contacts to nitride semiconductors", "design": {"semiconductor": "AlGaN2", "face": "(000-1)", "contact": "ZrC"}, "name": "ZrC on AlGaN₂(000-1)", "semiconductor": "AlGaN2", "semiconductor_face": "(000-1)", "contact": "ZrC", "contact_structure": "rock salt", "contact_space_group": "Fm-3m", "spin": "none, so any magnetic order is left out", "terminating_element": null, "segregated_element": null, "method": "Periodic cells of alternating semiconductor and contact, each with two interfaces and its own orientation of the contact, which takes the strain. The learned potential PET-MAD chose each cell's endings and arrangement. Our DFT code then relaxed all but the semiconductor's middle in r²SCAN (PAW, 480 eV). A barrier joins r²SCAN's Fermi level to the bulk's HSE06 band edges through the electrostatic potential in that middle, with spin–orbit coupling in the valence edge. It is the named face's, and the interface energy is the mean of that face's and the opposite one's. The interface energy is against the bulk semiconductor and the strained contact, whose strain energy is the learned potential's, at the chemical potentials given, which are in the middle of any range that is left free, and against the pure element for any added atoms. That with no reservoir has each cell at the potentials that favour it least, of those that the two crystals allow with the difference between the two mixed elements held as given. A relaxation has settled once its forces are under 0.12 eV/Å and the next step promises under 0.03 eV, or once they are under 0.35 eV/Å and two steps have gained under 0.03 eV.", "check_against_measurements": {"summary": "This method failed its comparison with measurements on such contacts. Against published electron barriers of 13 contacts on GaN and AlN, it was 1.16 eV off (root mean square), though studies of n-type and p-type layers differ by more than that among themselves. Within one study, the difference between two contacts was 1.00 eV off, which is worse than the 0.42 eV of predicting none. AlGaN₂, BN, most compounds and interface energies are unchecked. That comparison came before the search was made to favour stoichiometric faces, and a rerun of most of its cases was still worse than predicting none. The calculated gaps of GaN and AlN are 3.15 and 5.61 eV, against a measured 3.43 (Liu et al., MRS Proceedings) and 6.02 (Physical Review B 82, 075208, 2010). So these values are this method's, and aren't known to be a real contact's.", "properties": {}}, "notes": ["across this face the ordered alloy is a stack of pure planes, and each face is tried with only three of its four endings, so which parent compound's layer the contact meets, and a surplus of up to a plane, needn't be a preference", "on this polar face the barrier is rough, as the potential's slope in the semiconductor's middle is followed in a straight line to the face", "every interface is clean and at 0 K; the search lets the outer 3 to 4 Å of each crystal mix, which for a reactive metal can take up most or all of the contact, as that may be only 11 Å thick", "the search is short and can miss the lowest arrangement, and the barriers have no image lowering or band bending", "the k-mesh is shifted to leave out the zone's centre, so states at a band's very edge aren't sampled; a negative barrier means that the Fermi level lies in the band, and its size is rough", "VASP supplied the band edges' small steps from the k-mesh to the true extrema, and the spin–orbit shift", "the two mixed elements' chemical potentials differ as the energies of formation of AlN and GaN do, or as nearly as the contact allows", "in choosing the cells, any more or less N than a stoichiometric face has was priced at whichever end of the semiconductor's range of chemical potentials favours it least", "AlGaN₂ is an ordered crystal, which stands for the alloy with equal parts", "the search could add or remove outer atoms, so the element that meets the contact needn't be the one that usually ends this face"], "caution": "Some of these results are doubtful; see the notes after them.", "electron_barrier_eV": 0.22, "hole_barrier_eV": 3.96, "hse06_band_gap_eV": 4.18, "interface_energy_J_per_m2": -0.55, "interface_energy_with_no_reservoir_J_per_m2": 1.05, "values_are": "means over the cells", "cells_without_a_result": 0, "barrier_standard_error_eV": 0.27, "barrier_standard_error_is": "from the 0.27 eV by which such a contact's cells usually scatter", "chemical_potentials_against_the_elements_eV": {"Al": -2.6, "Ga": -0.65, "N": -0.65, "Zr": -1.07, "C": -1.07}, "cells": [{"contact_face": "(111)", "contact_strains_percent": [-5.6, -5.6], "area_angstrom2": 25.7, "formula": "C12Al15Ga12N30Zr15", "electron_barrier_eV": 0.22, "hole_barrier_eV": 3.96, "interface_energy_J_per_m2": -0.55, "rough_electron_barrier_at_the_opposite_face_eV": 3.37, "k_mesh": [6, 6, 1], "largest_force_eV_per_angstrom": 0.112, "relaxation_settled": true, "thickest_mixed_layer_angstrom": 0.0, "contact_atoms": 27, "contact_atoms_over_3.6_angstrom_from_the_semiconductors": 15, "structure_from_the_learned_potential": {"lattice_angstrom": [[4.718, 2.724, 0.0], [-4.718, 2.724, 0.0], [-1.578, -0.908, 37.11]], "species": ["Zr", "Zr", "Zr", "C", "C", "C", "Zr", "Zr", "Zr", "N", "N", "N", "Al", "Al", "Al", "N", "N", "N", "Ga", "Ga", "Ga", "N", "N", "N", "Al", "Al", "Al", "N", "N", "N", "Ga", "Ga", "Ga", "N", "N", "N", "Al", "Al", "Al", "N", "N", "N", "Ga", "Ga", "Ga", "N", "N", "N", "Al", "Al", "Al", "N", "N", "N", "Ga", "Ga", "Ga", "N", "N", "N", "Al", "Al", "Al", "N", "N", "N", "Zr", "Zr", "Zr", "C", "C", "C", "Zr", "Zr", "Zr", "C", "C", "C", "Zr", "Zr", "Zr", "C", "C", "C"], "cartesian_positions_angstrom": [[0.0, 0.0, -16.322], [1.573, 2.724, -16.322], [-1.572, 2.724, -16.322], [0.002, 1.819, -14.946], [3.148, 1.819, -14.946], [-3.143, 1.819, -14.946], [-1.574, 0.91, -13.469], [-0.001, 3.634, -13.469], [1.572, 0.91, -13.469], [-1.572, 2.725, -12.355], [1.573, 2.725, -12.355], [0.0, 0.001, -12.355], [-1.572, 2.722, -10.485], [1.573, 2.722, -10.485], [0.0, -0.002, -10.485], [-1.573, 0.906, -9.897], [-0.0, 3.63, -9.897], [1.572, 0.906, -9.897], [-1.572, 0.907, -7.943], [0.0, 3.631, -7.943], [1.573, 0.907, -7.943], [-1.573, 2.723, -7.274], [1.572, 2.723, -7.274], [-0.0, -0.001, -7.274], [-1.572, 2.723, -5.382], [0.001, -0.001, -5.382], [1.574, 2.724, -5.382], [-3.145, 3.631, -4.805], [-1.572, 0.907, -4.805], [-0.0, 3.631, -4.805], [-3.145, 3.632, -2.846], [-1.573, 0.908, -2.846], [0.0, 3.632, -2.846], [-1.573, 2.724, -2.178], [0.0, 0.0, -2.178], [1.573, 2.724, -2.178], [-1.573, 2.724, -0.286], [0.0, 0.0, -0.286], [1.573, 2.724, -0.286], [-3.145, 3.632, 0.286], [-1.573, 0.908, 0.286], [0.0, 3.632, 0.286], [-3.145, 3.632, 2.252], [-1.573, 0.908, 2.252], [0.0, 3.632, 2.252], [-1.573, 2.724, 2.919], [0.0, 0.0, 2.919], [1.573, 2.724, 2.919], [-1.572, 2.724, 4.795], [0.001, 0.0, 4.795], [1.574, 2.724, 4.795], [-3.145, 3.632, 5.401], [-1.572, 0.908, 5.401], [0.0, 3.632, 5.401], [-1.573, 0.91, 7.334], [-0.0, 3.634, 7.334], [1.572, 0.91, 7.334], [-1.573, 2.726, 8.04], [-0.001, 0.002, 8.04], [1.572, 2.726, 8.04], [-1.572, 2.727, 9.89], [0.001, 0.003, 9.89], [1.573, 2.727, 9.89], [-1.573, 0.91, 10.58], [-0.0, 3.634, 10.58], [1.572, 0.91, 10.58], [3.144, 1.817, 12.41], [-0.002, 1.817, 12.41], [-3.147, 1.817, 12.41], [-3.147, 3.631, 13.686], [-0.002, 3.631, 13.686], [3.144, 3.631, 13.686], [-1.575, 2.723, 15.161], [4.716, 2.723, 15.161], [1.57, 2.723, 15.161], [-3.148, 1.815, 16.539], [-0.002, 1.815, 16.539], [3.143, 1.815, 16.539], [-1.576, 0.908, 17.96], [1.569, 0.908, 17.96], [-0.004, 3.632, 17.96], [-0.003, 0.0, 19.361], [-1.576, 2.724, 19.361], [1.57, 2.724, 19.361]]}, "structure_relaxed_in_r2scan": {"lattice_angstrom": [[4.718, 2.724, 0.0], [-4.718, 2.724, 0.0], [-1.574, -0.917, 37.047]], "species": ["Zr", "Zr", "Zr", "C", "C", "C", "Zr", "Zr", "Zr", "N", "N", "N", "Al", "Al", "Al", "N", "N", "N", "Ga", "Ga", "Ga", "N", "N", "N", "Al", "Al", "Al", "N", "N", "N", "Ga", "Ga", "Ga", "N", "N", "N", "Al", "Al", "Al", "N", "N", "N", "Ga", "Ga", "Ga", "N", "N", "N", "Al", "Al", "Al", "N", "N", "N", "Ga", "Ga", "Ga", "N", "N", "N", "Al", "Al", "Al", "N", "N", "N", "Zr", "Zr", "Zr", "C", "C", "C", "Zr", "Zr", "Zr", "C", "C", "C", "Zr", "Zr", "Zr", "C", "C", "C"], "cartesian_positions_angstrom": [[0.0, 0.002, -16.321], [1.573, 2.726, -16.321], [-1.573, 2.726, -16.321], [0.0, 1.821, -14.934], [3.146, 1.821, -14.934], [-3.145, 1.821, -14.934], [-1.573, 0.904, -13.448], [0.0, 3.628, -13.448], [1.573, 0.904, -13.448], [-1.573, 2.725, -12.354], [1.573, 2.725, -12.354], [0.0, 0.001, -12.354], [-1.572, 2.724, -10.494], [1.572, 2.724, -10.494], [0.0, 0.0, -10.494], [-1.573, 0.908, -9.895], [-0.0, 3.632, -9.895], [1.573, 0.908, -9.895], [-1.573, 0.908, -7.952], [0.0, 3.632, -7.952], [1.573, 0.908, -7.952], [-1.572, 2.724, -7.266], [1.573, 2.724, -7.266], [-0.0, 0.0, -7.266], [-1.573, 2.724, -5.388], [-0.0, -0.0, -5.388], [1.573, 2.724, -5.388], [-3.146, 3.632, -4.79], [-1.572, 0.908, -4.79], [0.0, 3.632, -4.79], [-3.145, 3.632, -2.846], [-1.573, 0.908, -2.846], [0.0, 3.632, -2.846], [-1.573, 2.724, -2.178], [0.0, 0.0, -2.178], [1.573, 2.724, -2.178], [-1.573, 2.724, -0.286], [0.0, 0.0, -0.286], [1.573, 2.724, -0.286], [-3.145, 3.632, 0.286], [-1.573, 0.908, 0.286], [0.0, 3.632, 0.286], [-3.145, 3.632, 2.252], [-1.573, 0.908, 2.252], [0.0, 3.632, 2.252], [-1.573, 2.724, 2.919], [0.0, 0.0, 2.919], [1.573, 2.724, 2.919], [-1.573, 2.724, 4.803], [-0.0, 0.0, 4.803], [1.572, 2.724, 4.803], [-3.146, 3.632, 5.396], [-1.573, 0.908, 5.396], [-0.0, 3.632, 5.396], [-1.573, 0.908, 7.346], [-0.0, 3.632, 7.346], [1.572, 0.908, 7.346], [-1.573, 2.724, 8.022], [-0.0, 0.0, 8.022], [1.572, 2.724, 8.022], [-1.573, 2.724, 9.9], [-0.001, 0.0, 9.9], [1.572, 2.724, 9.9], [-1.573, 0.908, 10.538], [-0.001, 3.632, 10.538], [1.572, 0.908, 10.538], [3.145, 1.818, 12.391], [-0.001, 1.818, 12.391], [-3.146, 1.818, 12.391], [-3.146, 3.63, 13.668], [-0.001, 3.63, 13.668], [3.145, 3.63, 13.668], [-1.574, 2.723, 15.117], [4.717, 2.723, 15.117], [1.572, 2.723, 15.117], [-3.146, 1.811, 16.511], [-0.001, 1.811, 16.511], [3.144, 1.811, 16.511], [-1.574, 0.905, 17.9], [1.572, 0.905, 17.9], [-0.001, 3.629, 17.9], [-0.001, -0.005, 19.321], [-1.574, 2.719, 19.322], [1.572, 2.719, 19.321]]}}], "notes_on_the_results": {"notes": ["in cell 1 the two interfaces together hold much more N than the semiconductor's formula gives, as the search could add and remove atoms; a real contact with less N to draw on could have another barrier", "a negative interface energy may mean that the two crystals gain by reacting, or may come from where a free chemical potential was put in its range. The barrier is that of the arrangements found, and another search could give a different one", "the search could add or remove atoms at the chemical potentials given, as if from a reservoir, and the interface energy includes what that gained; had the two crystals been their only source, with pure elements left over or the alloy's proportions shifted, the same cells would give 1.05 J/m², or less if those elements reacted in turn"]}, "run_times": ["structure search with the learned potential PET-MAD, 3 runs (78 to 182 atoms): 288 to 545 s each on 16 vCPUs (AMD EPYC, Intel Xeon).", "r²SCAN relaxation in our DFT code (84 atoms): 141 s on 16 vCPUs (AMD EPYC).", "r²SCAN single point in our DFT code (84 atoms): 127 s on 16 vCPUs (AMD EPYC)."]}